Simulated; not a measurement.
{"formula": "LaAlWO6", "space_group": "P312", "property": "second-order optical susceptibility", "method": {"name": "r²SCAN perturbation theory to third order, for the electrons at low frequency with the ions held", "program": "The DFT code, with our own scripts for the figures over directions", "known_error": "In our tests on 17 crystals with gaps over 1.5 eV in r²SCAN, a main entry was typically 15% from the one measured with infrared light and at worst 3 times it, in NaNO₂, and small entries were far rougher."}, "notes": ["The response has local fields but no excitons, and keeps r²SCAN's own gap, which is about 3.5 eV on its k-mesh, though a mesh can miss the band edges.", "d is half of χ⁽²⁾, in Voigt's notation with x along a and z along c. Symmetry, and Kleinman's at low frequency, gives the entries that aren't listed, and all change sign in the inverted crystal.", "A powder's d is Kurtz and Perry's root mean square over orientations, which ignores phase matching. The largest d is a size, without its sign.", "Miller's ratio is the powder's d over the cube of the mean linear susceptibility.", "A direction in square brackets is a lattice vector's.", "The values leave out spin–orbit coupling.", "The remaining notes are on the crystal's structure and ground state.", "In a wide-gap oxide of Ti, V, Nb, Ta, Mo or W, the gap in r²SCAN is typically 0 to 15% below the measured edge of absorption, by our tests."], "structure": {"cell": {"a": 5.065, "c": 5.185}, "sites": [["La", "1a", 0, 0, 0], ["Al", "1d", "1/3", "2/3", 0.5], ["W", "1f", "2/3", "1/3", 0.5], ["O", "6l", 0.002, 0.3804, 0.7057]], "relaxed_in": "r²SCAN", "starting_structure": "a calculated one from the Alexandria database"}, "values": {"powder_d_pm_per_V": 2.84, "largest_d_with_pump_and_harmonic_polarised_alike_pm_per_V": 4.11, "light_polarised_for_that_d": "along [1 −1 0]", "d_pm_per_V": {"d22": -4.11}, "refractive_indices_for_light_polarised": {"across c": 2.048, "along c": 2.009}, "miller_ratio_pm_per_V": 0.092}, "ground_state": {"method": "r²SCAN", "program": "dft", "energy_above_hull_meV_per_atom": 41, "magnetic_order": "none"}, "run_times": {"this_property": ["r²SCAN DFPT Raman tensors and χ⁽²⁾ with their ground state (9 atoms, 3×3×3 k-mesh, 4×4×4 k-mesh for the density and further k-points of its own for the field's response): 52 s on 16 vCPUs (Intel Xeon)."]}}